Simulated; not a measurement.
{"formula": "VCl2", "space_group": "P-3m1", "property": "relaxed structure and ground state", "method": {"name": "BEEF-vdW", "program": "VASP 6.6.1", "in_general": "The crystal is relaxed with density functional theory in VASP, a plane-wave PAW code, using BEEF-vdW, a nonlocal van der Waals functional that was trained on molecules, solids and surfaces, with spin. DFT starts from a learned potential's guess (PET-MAD or PET-OMat) where that lies near the starting structure, and from the starting structure too where the guess goes far. A few collinear magnetic orders are tried wherever a moment survives, and the relaxation keeps the starting symmetry unless such an order lowers it. All this is at 0 K, for perfectly ordered crystals, without zero-point energy, spin–orbit coupling or a Hubbard U. VASP gives the energies, forces and stresses, and our own optimiser moves the atoms and the cell, with the stress corrected for the finite cutoff."}, "caution": "Some of these results are doubtful; see the notes after them.", "structure": {"cell": {"a": 3.625, "c": 6.115}, "sites": [["V", "1a", 0, 0, 0], ["Cl", "2d", "1/3", "2/3", 0.2278]], "relaxed_in": "BEEF-vdW", "starting_structure": "a calculated one from the Materials Project", "before_relaxation": {"space_group": "P-3m1", "cell": {"a": 3.639, "c": 6.091}, "sites": [["V", "1a", 0, 0, 0], ["Cl", "2d", "1/3", "2/3", 0.2217]]}}, "values": {"volume_Å3_per_atom": 23.2, "density_g_per_cm3": 2.91, "formation_energy_eV_per_atom": -1.379, "band_gap_eV": 1.62, "least_direct_gap_eV": 1.62, "magnetic_order": "antiferromagnetic", "net_spin_moment_μB_per_formula_unit": 0.0, "largest_atomic_spin_moment_μB": 2.46}, "measured": ["Measured at an unlisted temperature: a = 3.600 Å and c = 5.830 Å (Acta Chemica Scandinavica 13, 2146, 1959; COD 1528165). The relaxed volume is 6.3% larger. Only the cell is compared, since that entry's coordinates are uncertain."], "notes_on_the_results": {"notes": ["Relaxed VCl₂: space group P-3m1, 3 atoms in the primitive cell, 23.20 Å³ per atom, 2.91 g/cm³", "Neighbours: V has 6 Cl at 2.51 Å [VCl₆ octahedron]. Cl has 3 V at 2.51 Å. The shortest V–V distance is 3.63 Å.", "The strongest bonds, judged by their lengths, form layers, and the shortest contact between those is Cl–Cl at 3.93 Å.", "Formation energy: −1.379 eV per atom, from bcc V (space group Im-3m) and Cl₂ molecules.", "Magnetism: antiferromagnetic, with no net moment. Spins are opposed in 2/3 of the V–V pairs at 3.63 Å. The spins form (110) layers 1.8 Å apart, two up and two down. The moments within atomic spheres, whose radii are about 0.4 of each atom's shortest bond and so grow with it, are V ±2.46 μB.", "This is the lowest state found from nine collinear starts. On the structure relaxed from parallel spins, rougher runs with fewer k-points give the states these energies in meV per V, by the share of V–V pairs that are opposed: 2/3 at 3.70 Å, half at 5.99 Å and 1/3 at 6.41 Å, −26; this order (2/3 at 3.70 Å, none at 5.99 Å and 1/3 at 6.41 Å), −26; 2/3 at 3.70 Å, all at 5.99 Å and 1/3 at 6.41 Å, −26; 2/3 at 3.70 Å, half at 5.99 Å and 2/3 at 6.41 Å, −25; parallel, 0. With each relaxed and with the full k-points, this state lies 44 meV per V below parallel spins. The list leaves out further states, from −25 up.", "By our own fit to the orders' energies, the V–V pairs at 3.70 Å favour opposed spins, yet this order has 1/3 of them parallel. So a non-collinear order, which this search leaves out, is likely to be lower on the undistorted crystal, although this order's distortion can make up for that.", "This order strains the crystal by up to 1.0% and shifts atoms by up to 0.05 Å, which is averaged out in the structure above.", "Band gap (BEEF-vdW): 1.62 eV, direct. That is in the zone of the magnetic cell, which is 4 times as large as the crystal's primitive cell and folds its bands."]}, "run_times": {"this_calculation": ["VASP, BEEF-vdW single point, 15 runs (light settings): from 14 s (3 atoms, 75 k-points) to 3.1 min (12 atoms, 48 k-points, spin-polarised) on 16 vCPUs, summing to 14 min.", "The learned potential PET-OMat, finite-difference Hessian to precondition DFT's relaxation, 7 runs: from 9 s (3 atoms) to 12 s (12 atoms) on 4 vCPUs (AMD EPYC), summing to 73 s.", "VASP, BEEF-vdW relaxation, 7 runs (spin-polarised): from 80 s (3 atoms, 75 k-points, 3 steps) to 16 min (12 atoms, 80 k-points, 3 steps) on 16 vCPUs, summing to 42 min.", "VASP, BEEF-vdW single point with band energies (12 atoms, 80 k-points, bands at 126 k-points, spin-polarised): 8.1 min on 16 vCPUs (Intel Xeon).", "Together these used 17 vCPU-hours."]}}